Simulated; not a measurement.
{"formula": "CsAgPuTe3", "space_group": "Cmcm", "property": "magnetic ground state among collinear orders", "method": {"name": "r²SCAN+rVV10", "program": "dft", "known_error": "On compounds of Ce, Yb and the actinides in our tests, it told rightly whether a magnet has a net moment or is an antiferromagnet in 29 of 41, and gave moments to 30 of 43 that have no magnetic order."}, "notes": ["The moments are spins alone, and a site's is that within a sphere whose radius is about 0.4 of its atom's shortest bond.", "A label such as Te1 counts that element's sites, in the structure's order.", "The values with spin–orbit coupling rest on a further run, with no atom moved and the spins started along c. All the others leave it out. A small change in an actinide's spin doesn't show that the coupling matters little.", "A partly filled 5f shell has several states in r²SCAN, and a calculation can end in one that is up to 0.1 eV per atom above the lowest, with another gap and another ranking of the magnetic orders.", "The moments on plutonium are the spins alone, without the orbital moment, which opposes the spin and is usually as large or larger. The real moments on plutonium, and their order, may be quite different, or they may vanish. With five 5f electrons plutonium's real moment is about 1 μB at most, and with six it is zero, so a larger spin here doesn't mean a larger real moment.", "The ground state's band edges weren't searched for again with spin–orbit coupling, so its gap with that may be too wide. The ground state's two gaps alone don't show whether spin–orbit coupling has inverted the bands."], "caution": "Some of these results are doubtful; see the notes after them.", "values": {"magnetic_order": "antiferromagnetic", "kind_of_order_is_decided_in_this_method": true, "net_moment_μB_per_formula_unit": 0.0, "site_moments_μB": {"Ag": [0.06, -0.06], "Pu": [4.58, -4.58], "Te1": [0.14, -0.14], "Te2": [0.13, -0.13]}, "with_spin_orbit": {"sizes_of_spin_moments_μB": {"Pu": 4.35}}, "without_it_on_the_same_k_points": {"sizes_of_spin_moments_μB": {"Pu": 4.58}}, "list_of_orders": [{"order": "the ground state's order (spins opposed in none of the Pu–Pu pairs at 4.51 Å, none at 5.77 Å and all at 8.51 Å)", "energy_meV_per_magnetic_atom": -2.7}, {"order": "parallel spins", "energy_meV_per_magnetic_atom": 0}, {"order": "spins opposed in none of the Pu–Pu pairs at 4.51 Å, half at 5.77 Å and all at 8.51 Å", "energy_meV_per_magnetic_atom": 0.8}, {"order": "spins opposed in none of the Pu–Pu pairs at 4.51 Å, half at 5.77 Å and none at 8.51 Å", "energy_meV_per_magnetic_atom": 2.9}, {"order": "spins opposed in none of the Pu–Pu pairs at 4.51 Å, all at 5.77 Å and all at 8.51 Å", "energy_meV_per_magnetic_atom": 5.6}]}, "structure": {"cell": {"a": 4.515, "b": 16.417, "c": 11.541}, "sites": [["Cs", "4c", 0, 0.2508, 0.25], ["Ag", "4c", 0, 0.5394, 0.25], ["Pu", "4a", 0, 0, 0], ["Te", "4c", 0, 0.9372, 0.25], ["Te", "8f", 0, 0.376, 0.5431]], "relaxed_in": "r²SCAN+rVV10", "starting_structure": "a calculated one from the Open Quantum Materials Database"}, "ground_state": {"method": "r²SCAN+rVV10", "program": "dft", "energy_above_hull_meV_per_atom": 1}, "notes_on_the_results": {"notes": ["By their coarse meshes of k-points, the list's energies can be several meV off.", "Spins are parallel out to 7.33 Å, and opposed in all of the Pu–Pu pairs at 8.51 Å and in none at 9.03 Å. The spins form alternating (010) layers, 8.2 Å apart. The pairs that Te bridges at over 140° are Pu–Te–Pu at 5.77 Å (141°), all parallel.", "This is the lowest state found from nine collinear starts. The list's distances and energies, per Pu, are from rougher runs with fewer k-points, on the structure relaxed from parallel spins. With the full k-points, and relaxed only where that promised a gain, this state lies 2.8 meV per Pu below parallel spins. Relaxing this order promised next to no gain, so its structure is the one to which the parallel start relaxed. The list leaves out further states, from +5.3 up.", "In r²SCAN+rVV10, a gap as narrow as this crystal's is often half the real one, or less."]}}